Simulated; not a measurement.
{"formula": "BaMgF4", "space_group": "Cmc2_1", "property": "relaxed structure and ground state", "method": {"name": "r²SCAN0", "program": "dft", "in_general": "The crystal is relaxed with density functional theory in a plane-wave PAW code, using r²SCAN0, a hybrid of r²SCAN with a quarter of exact exchange, with spin. DFT starts from a learned potential's guess (PET-MAD or PET-OMat) where that lies near the starting structure, and from the starting structure too where the guess goes far. A few collinear magnetic orders are tried wherever a moment survives, and the relaxation keeps the starting symmetry unless such an order lowers it. All this is at 0 K, for perfectly ordered crystals, without zero-point energy, spin–orbit coupling, a Hubbard U or long-range dispersion forces. Here r²SCAN relaxes each crystal first and searches its magnetic orders. r²SCAN0 then relaxes it again on a coarser k-mesh, and its energy is corrected to the usual mesh by the change that r²SCAN shows between the two. In HSE06, where we tested it, that leaves an error of about 2 meV per atom in an insulator, and up to 20 in a metal. Where both functionals give a crystal no moments and a gap of over 0.15 eV, and r²SCAN shows that the coarser mesh displaces its structure, that is corrected in the same way."}, "structure": {"cell": {"a": 4.102, "b": 14.42, "c": 5.795}, "sites": [["Ba", "4a", 0, 0.1482, 0], ["Mg", "4a", 0, 0.4145, 0.037], ["F", "4a", 0, 0.0788, 0.5462], ["F", "4a", 0, 0.3044, 0.233], ["F", "4a", 0, 0.3336, 0.7732], ["F", "4a", 0, 0.4752, 0.3469]], "relaxed_in": "r²SCAN0", "starting_structure": "a measured one from the Crystallography Open Database", "before_relaxation": {"space_group": "Cmc2_1", "cell": {"a": 4.127, "b": 14.515, "c": 5.82}, "sites": [["Ba", "4a", 0, 0.1483, 0], ["Mg", "4a", 0, 0.4145, 0.0342], ["F", "4a", 0, 0.0789, 0.5434], ["F", "4a", 0, 0.3045, 0.2297], ["F", "4a", 0, 0.3347, 0.7692], ["F", "4a", 0, 0.4755, 0.345]]}}, "values": {"volume_Å3_per_atom": 14.29, "density_g_per_cm3": 4.6, "formation_energy_eV_per_atom": -4.112, "band_gap_eV": 10.67, "least_direct_gap_eV": 10.67, "magnetic_order": "none"}, "measured": ["Measured at 250 K: a = 4.127 Å, b = 14.515 Å and c = 5.820 Å (Posse et al., Acta Crystallographica B, 2009; COD 2104451). The relaxed volume is 1.7% smaller. In the measured cell, the relaxed fractional coordinates put every atom within 0.02 Å of its measured place."], "notes_on_the_results": {"notes": ["Relaxed BaMgF₄: space group Cmc2_1, 12 atoms in the primitive cell, 14.29 Å³ per atom, 4.60 g/cm³", "Neighbours: Ba has 11 F at 2.60 to 3.32 Å [2 more F at 3.80 Å]. Mg has 6 F at 1.92 to 2.05 Å [MgF₆ octahedron, angles 80 to 99°]. F1 has 2 Mg at 2.05 Å (174° apart) and 3 Ba (1 at 2.81, 1 at 3.28 and 1 at 3.32 Å). F2 has 1 Mg at 1.95 Å and 3 Ba (1 at 2.63 and 2 at 2.66 Å). F3 has 1 Mg at 1.92 Å and 3 Ba (2 at 2.60 and 1 at 2.98 Å). F4 has 2 Mg at 1.93 and 2.00 Å (151° apart) and 2 Ba at 2.86 Å. The shortest Ba–Mg distance is 3.50 Å and Mg–Mg 3.80 Å.", "Formation energy: −4.112 eV per atom, from bcc Ba (space group Im-3m), hcp Mg (space group P6_3/mmc) and F₂ molecules.", "Magnetism: no moments.", "r²SCAN had relaxed the crystal to 14.48 Å³ per atom.", "Band gap (r²SCAN0): 10.67 eV, direct, at Γ. The valence bands are as high at the zone-boundary point k = (0.5, 0.5, 0.5), to within 0.01 eV. On this structure r²SCAN's gap is 8.08 eV, from a point near k = (0.46, 0.03, 0) to Γ, and its least direct gap is 8.12 eV. Here k is in the reciprocal axes of the conventional cell."]}, "run_times": {"this_calculation": ["r²SCAN single point, 4 runs (12 atoms): from 6 s (36 k-points) to 18 s (48 k-points, spin-polarised) on 4 vCPUs (AMD EPYC), summing to 55 s.", "r²SCAN relaxation (12 atoms, 48 k-points, 8 steps): 29 s on 4 vCPUs (AMD EPYC).", "r²SCAN0 relaxation (12 atoms, 36 k-points, 5 steps): 1.7 min on 16 vCPUs (AMD EPYC).", "r²SCAN single point with band energies, 3 runs (12 atoms, 48 k-points): from 8 s (bands at 11 k-points) to 20 s (bands at 83 k-points) on 4 vCPUs (AMD EPYC), summing to 39 s.", "r²SCAN0 single point with band energies (12 atoms, 36 k-points, bands at 3 k-points): 23 s on 16 vCPUs (AMD EPYC).", "Together these used 41 vCPU-minutes."]}}